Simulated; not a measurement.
{"formula": "C6H8Li2O10S2", "space_group": "P-1", "property": "orbital make-up of the electronic states", "method": {"name": "r²SCAN+rVV10, with Löwdin's projections of the states", "program": "our DFT code", "known_error": "In our tests on 61 crystals, our DFT code and VASP agreed within 0.05 eV on a centre and 1 point on a share nine times in ten, but another choice of orbitals often changes a share by 10 to 60% of itself, and typically moves a centre by 0.1 eV, or by 0.3 for an early metal's d and 0.7 for a metal's p."}, "notes": ["Our DFT code projects the states on free atoms' orbitals, made orthogonal by Löwdin's method, and our own script averages over energy, so counts and shares are approximate.", "A shell's centre is the mean energy of the middle 80% of its filled states, over all its element's atoms, and its marks are the means around their 10% and 90% points. Its count includes its share of the bonds, so a formally empty shell has one too.", "Energies are from the valence-band top, and states are counted down to −12 eV. A shell may have gaps between its marks, so its centre is a mean and needn't be a level. Weight in a distant band can pull a mark far out, and the centre too.", "The shares of the highest filled and the lowest empty state are means over any states that are degenerate with them. Those within 0.3 eV can differ, since a flatter band nearby can outweigh that state.", "The rest of the states lies in shells that aren't named, such as most elements' outer s, or in no orbital, as between the atoms. Most metals' empty p shells aren't projected on, so their neighbours' counts and shares take in part of that weight.", "The remaining notes are on the crystal's structure and ground state.", "The gap in r²SCAN+rVV10 is typically 20 to 30% too narrow, by our tests."], "caution": "Some of these results are doubtful; see the notes after them.", "values": {"filled_shells": {"H 1s": {"electrons_per_atom": 0.4, "centre_eV": -7.15, "lower_mark_eV": -10.1, "upper_mark_eV": -4.2}, "C 2p": {"electrons_per_atom": 2.8, "centre_eV": -5.08, "lower_mark_eV": -10.1, "upper_mark_eV": -0.5}, "O 2p": {"electrons_per_atom": 4.9, "centre_eV": -4.06, "lower_mark_eV": -8.1, "upper_mark_eV": -1.6}, "S 3p": {"electrons_per_atom": 1.5, "centre_eV": -7.24, "lower_mark_eV": -10.6, "upper_mark_eV": -4.9}}, "shares_within_0.3_eV_of_the_valence_band_top_percent": {"C 2p": 64, "O 2p": 34, "the rest": 1}, "shares_within_0.3_eV_of_the_conduction_band_bottom_percent": {"C 2p": 81, "O 2p": 9, "S 3p": 3, "the rest": 7}, "shares_of_the_highest_filled_state_percent": {"C 2p": 63, "O 2p": 36, "the rest": 1}, "shares_of_the_lowest_empty_state_percent": {"C 2p": 85, "O 2p": 4, "S 3p": 2, "H 1s": 1, "the rest": 8}}, "structure": {"cell": {"a": 7.586, "b": 8.741, "c": 9.22, "alpha": 83.01, "beta": 66.56, "gamma": 75.17}, "sites": [["Li", "2i", 0.211, 0.1374, 0.0598], ["Li", "2i", 0.2763, 0.4626, 0.0091], ["H", "2i", 0.028, 0.8132, 0.074], ["H", "2i", 0.1445, 0.9962, 0.8056], ["H", "2i", 0.1363, 0.2616, 0.7998], ["H", "2i", 0.2245, 0.104, 0.554], ["H", "2i", 0.2316, 0.5811, 0.3927], ["H", "2i", 0.3255, 0.3456, 0.4542], ["H", "2i", 0.341, 0.1666, 0.2881], ["H", "2i", 0.5037, 0.3496, 0.2922], ["C", "2i", 0.1837, 0.8695, 0.6319], ["C", "2i", 0.1865, 0.7204, 0.5865], ["C", "2i", 0.23, 0.9887, 0.5184], ["C", "2i", 0.2322, 0.6939, 0.4292], ["C", "2i", 0.2772, 0.9618, 0.3601], ["C", "2i", 0.279, 0.8126, 0.316], ["O", "2i", 0.0569, 0.3756, 0.1498], ["O", "2i", 0.1319, 0.891, 0.7856], ["O", "2i", 0.1146, 0.1738, 0.8764], ["O", "2i", 0.1613, 0.4269, 0.6526], ["O", "2i", 0.2514, 0.9027, 0.0447], ["O", "2i", 0.2915, 0.5489, 0.8003], ["O", "2i", 0.3032, 0.6222, 0.1144], ["O", "2i", 0.3167, 0.0748, 0.2481], ["O", "2i", 0.3897, 0.3037, 0.3482], ["O", "2i", 0.4305, 0.2454, 0.9559], ["S", "2i", 0.1421, 0.5697, 0.7312], ["S", "2i", 0.355, 0.7714, 0.1161]], "relaxed_in": "r²SCAN+rVV10", "starting_structure": "a measured one from the Crystallography Open Database"}, "ground_state": {"method": "r²SCAN+rVV10", "program": "our DFT code", "energy_above_hull_meV_per_atom": 125, "magnetic_order": "none"}, "notes_on_the_results": {"notes": ["What a shell has below the lowest energy that is counted, as in the 2s bands of N, O and F, is left out, so its count can be short. That limit may run through a band here, so the marks and centres of H 1s, C 2p and S 3p may depend on it."]}, "run_times": {"this_property": ["Our DFT code, r²SCAN+rVV10 single point with density of states (56 atoms, 36 k-points, 392-point k-mesh for the density of states): 2.3 min on 16 vCPUs (AMD EPYC)."]}}